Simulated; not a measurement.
{"formula": "Pt5Zn", "space_group": "Cmmm", "property": "relaxed structure and formation energy", "method": {"name": "r²SCAN", "program": "our DFT code", "known_error": "On alloys and other crystals with few anions or none in our tests, it missed measured formation enthalpies by 0.05 eV per atom and volumes by 1.5% on average. Its competing phases and elements may have used one too. Put on one zero, their energies agreed within 0.13 meV per atom in nine of ten, but about one magnetic run in fifty ended in another state."}, "notes": ["A learned potential took the relaxation's first steps, and DFT finished it. No distortion of lower symmetry was looked for, except any that an order of spins or orbitals brings, so the crystal may be unstable against one.", "The values with spin–orbit coupling rest on a further run, with no atom moved. All the others leave it out. In our tests on six compounds, our DFT code and VASP differed by 0.01 eV per atom on average in the coupling's effect on the formation energy.", "The hull is built from a list of measured and predicted phases of these elements, in the same method. Most of those were relaxed by a learned potential and then loosely by DFT, which in a few left the potential's cell as it was.", "In our tests the cohesive energies of 22 transition metals missed by 0.4 eV per atom on average, and a compound carries its elements' errors in proportion.", "The states at the Fermi level are averaged over about 0.1 eV.", "A label such as Pt1 counts that element's sites, in the structure's order.", "The formation energy is relative to fcc Pt and hcp Zn.", "Our list of phases has no other structure of this formula, so none was compared."], "structure": {"cell": {"a": 3.917, "b": 11.724, "c": 3.903}, "sites": [["Pt", "2a", 0, 0, 0], ["Pt", "4i", 0, 0.3335, 0], ["Pt", "4j", 0, 0.161, 0.5], ["Zn", "2c", 0.5, 0, 0.5]], "relaxed_in": "r²SCAN", "before_relaxation": {"source": "a calculated one from the Alexandria database", "space_group": "Cmmm", "cell": {"a": 3.938, "b": 11.852, "c": 3.942}, "sites": [["Pt", "2a", 0, 0, 0], ["Pt", "4i", 0, 0.3331, 0], ["Pt", "4j", 0, 0.1613, 0.5], ["Zn", "2c", 0.5, 0, 0.5]]}}, "values": {"formation_energy_eV_per_atom": -0.267, "energy_above_hull_meV_per_atom": 0, "cohesive_energy_eV_per_atom": 5.25, "band_gap_eV": 0.0, "states_at_fermi_level_per_eV_per_atom": 0.78, "unenhanced_sommerfeld_coefficient_mJ_per_K2_per_mol_of_atoms": 1.84, "density_g_per_cm3": 19.28, "volume_Å3_per_atom": 14.94, "magnetic_order": "none", "formation_energy_with_spin_orbit_eV_per_atom": -0.246, "band_gap_with_spin_orbit_eV": 0.0, "states_at_fermi_level_with_spin_orbit_per_eV_per_atom": 0.82, "dimensions_of_bonding": 3, "is_polar": false, "nearest_neighbours_Å": {"Pt–Pt": 2.71, "Pt–Zn": 2.72}, "neighbours": {"Pt1": "8 Pt (4 at 2.71 and 4 at 2.76 Å) and 4 Zn at 2.76 Å [cuboctahedron]", "Pt2": "2 Zn at 2.76 Å and 10 Pt (2 at 2.76, 6 at 2.77 and 2 at 2.81 Å) [cuboctahedron]", "Pt3": "10 Pt at 2.71 to 2.86 Å and 2 Zn at 2.72 Å [cuboctahedron]", "Zn": "12 Pt (4 at 2.72 and 8 at 2.76 Å) [cuboctahedron]"}, "shortest_distances_of_other_pairs_Å": {"Zn–Zn": 3.9}, "lowest_mixture_of_other_formulas": [{"formula": "Pt7Zn", "space_group": "Fm-3m", "share_of_atoms": 0.667, "formation_energy_eV_per_atom": -0.21, "structure_is_by_analogy": true}, {"formula": "Pt3Zn", "space_group": "Pm-3m", "share_of_atoms": 0.333, "formation_energy_eV_per_atom": -0.364, "structure_is_from": "the Materials Project"}], "energy_above_that_mixture_meV_per_atom": -5}, "notes_on_the_results": {"notes": ["The relaxed crystal is itself among the listed phases, one from Alexandria.", "No lower state came from starting with parallel or opposed spins."]}, "run_times": {"relaxation_and_ground_state": ["The learned potential PET-MAD, first guess at the structure, which DFT may not use (6 atoms): 22 s on 4 vCPUs (Intel Xeon).", "Our DFT code, r²SCAN single point, 11 runs (6 atoms): from 7 s (324 k-points, light settings) to 18 s (324 k-points, spin-polarised, light settings) on 4 vCPUs (AMD EPYC), summing to 2.4 min.", "Our DFT code, r²SCAN relaxation (6 atoms, 400 k-points, 5 steps): 15 s on 4 vCPUs (AMD EPYC).", "Our DFT code, r²SCAN relaxation (6 atoms, 972 k-points, 4 steps): 11 s on 16 vCPUs (AMD EPYC).", "Our DFT code, r²SCAN single point with band energies (6 atoms, 480 k-points, bands at 375 k-points): 9 s on 16 vCPUs (AMD EPYC).", "Our DFT code, r²SCAN single point with density of states (6 atoms, 192 k-points, 1,536-point k-mesh for the density of states): 17 s on 4 vCPUs (AMD EPYC).", "Our DFT code, r²SCAN+SOC single point with density of states (6 atoms, 192 k-points, 1,536-point k-mesh for the density of states): 15 s on 16 vCPUs (AMD EPYC).", "Together these used 22 vCPU-minutes."]}}